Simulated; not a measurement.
{"formula": "Ba2Ni4InSn", "space_group": "P-3m1", "property": "electric field gradients and quadrupole couplings", "method": {"name": "r²SCAN", "program": "our DFT code", "known_error": "In our tests on 74 crystals, 83 quadrupole couplings of various elements lay typically 10% from the measured ones, and within 25% four times in five, though small ones can be far off."}, "notes": ["The gradients are for atoms at rest. Vzz is the tensor's principal value of largest size. A coupling is the size of eQVzz/h, for the isotope's tabulated quadrupole moment Q (Stone, IAEA, INDC(NDS)-0833, 2021). A site's number counts its element's sites in the structure's order.", "Spin–orbit coupling is left out, which can move the gradients at and beside In and Sn. In our tests it moved some heavy elements' by next to nothing, and Bi's in Bi₂Se₃ by over half."], "caution": "Some of these results are doubtful; see the notes after them.", "values": {"sites": {"Ba": {"Vzz_1e21_V_per_m2": -14.7, "asymmetry": 0.0, "isotope": "137Ba", "quadrupole_coupling_size_MHz": 83.8, "highest_NQR_line_MHz": 41.9}, "Ni1": {"Vzz_1e21_V_per_m2": 3.77, "asymmetry": 0.0, "isotope": "61Ni", "quadrupole_coupling_size_MHz": 14.8, "highest_NQR_line_MHz": 7.39}, "Ni2": {"Vzz_1e21_V_per_m2": 4.16, "asymmetry": 0.0, "isotope": "61Ni", "quadrupole_coupling_size_MHz": 16.3, "highest_NQR_line_MHz": 8.14}, "In": {"Vzz_1e21_V_per_m2": 24.4, "asymmetry": 0.0, "Vzz_axis": "along c", "isotope": "115In", "quadrupole_coupling_size_MHz": 455, "highest_NQR_line_MHz": 75.8}, "Sn": {"Vzz_1e21_V_per_m2": 19.2, "asymmetry": 0.0}}}, "structure": {"cell": {"a": 4.412, "c": 11.063}, "sites": [["Ba", "2d", "1/3", "2/3", 0.2497], ["Ni", "2d", "1/3", "2/3", 0.5266], ["Ni", "2d", "1/3", "2/3", 0.9791], ["In", "1a", 0, 0, 0], ["Sn", "1b", 0, 0, 0.5]], "relaxed_in": "r²SCAN", "starting_structure": "a calculated one from the Open Quantum Materials Database"}, "ground_state": {"method": "r²SCAN", "program": "our DFT code", "energy_above_hull_meV_per_atom": 134, "magnetic_order": "none"}, "notes_on_the_results": {"notes": ["By Löwdin's projections, In's p orbital along the axis of Vzz holds 0.75 electrons, and the two across it 0.93 each on average. These counts move charge from anions to cations, so they compare only between sites with like neighbours, and to about 0.03 electron. In our tests an imbalance of under 0.2 electron followed the gradient poorly.", "The gradient at Ni1 and Ni2 is less sure than the known error says. In our repeats of gradients over 0.3 × 10²¹ V/m² that passed our other checks, our DFT code's and VASP's sizes differed by over a quarter at 17 of 48 sites of Ni and 12 of 44 of Ir, against 4% of all others.", "At Ba, Ni1, Ni2 and Sn, a coarser mesh of k-points may change the gradient by up to a quarter, or by 0.04 × 10²¹ V/m² where it is small."]}, "run_times": {"this_property": ["Our DFT code, r²SCAN single point with electric field gradients, 2 runs (8 atoms): 13 s (1,125 k-points) and 23 s (2,888 k-points) on 16 vCPUs (AMD EPYC).", "Our DFT code, r²SCAN single point (8 atoms, 605 k-points): 34 s on 4 vCPUs (AMD EPYC).", "Together these used 12 vCPU-minutes."]}}